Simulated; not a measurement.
{"formula": "CsCoRhCl6", "space_group": "C2", "property": "band gap", "method": {"name": "HSE06, without phonons or spin–orbit coupling", "program": "our DFT code", "known_error": "In our tests on 44 magnetic insulators of 3d metals, HSE06 missed the measured gap, mostly an edge of absorption, by 0.7 eV on average, and was usually too wide."}, "notes": ["The least direct gap is taken within one spin.", "HSE06's band edges were sought on its k-mesh, at points where the ground state's bands lie at or near their edges, and where its own levels pointed to a narrower gap. So a place that symmetry doesn't fix is usually taken from those bands, and is only rough.", "Excitations within a partly filled d shell can absorb light far below this gap.", "Coordinates of k are in the reciprocal axes of the conventional cell.", "The remaining notes are on the crystal's structure and ground state.", "The crystal's structure is within 0.1 Å of space group P312.", "r²SCAN+U+rVV10 can choose the wrong magnetic order, or give one to a crystal that really has none.", "With a U, an order of the d orbitals can distort a crystal far more than it really does."], "caution": "The crystal's structure or ground state is in some doubt; see the notes after the results.", "values": {"band_gap_eV": 3.47, "gap_type": "indirect", "valence_top_at": "zone-boundary point k = (0, 1, 0)", "conduction_bottom_at": "near k = (0.25, 0.58, −0.37)", "least_direct_gap_eV": 3.57, "least_direct_gap_at": "near k = (0.15, 1, −0.21)", "sizes_of_the_largest_moments_within_atomic_spheres_μB": {"Co": 2.69}}, "structure": {"cell": {"a": 6.151, "b": 10.719, "c": 7.854, "beta": 90.02}, "sites": [["Cs", "2a", 0, 0, 0], ["Co", "2b", 0, 0.3327, 0.5], ["Rh", "2b", 0, 0.6658, 0.5], ["Cl", "4c", 0.1357, 0.5053, 0.3271], ["Cl", "4c", 0.1698, 0.8163, 0.3279], ["Cl", "4c", 0.1872, 0.1761, 0.3294]], "relaxed_in": "r²SCAN+U+rVV10 (U = 2.3 eV on Co)", "starting_structure": "a calculated one from the Alexandria database"}, "ground_state": {"method": "r²SCAN+U+rVV10", "program": "our DFT code", "energy_above_hull_meV_per_atom": 45, "band_gap_eV": 2.19, "magnetic_order": "ferromagnetic", "kind_of_order_is_decided_in_this_method": false}, "repeats": [{"of": "a hybrid functional", "report": ["VASP repeated HSE06 on the ground state's structure, at the same band edges, and found a gap of 3.48 eV. It ran on a coarse k-mesh. Its gap is corrected by the change in our DFT code's from that mesh to a finer one, which is under 0.01 eV and is included in that figure.", "Moments in HSE06: Co 2.69 (2.67 before) μB, with a net moment of 3.00 μB per formula unit."], "run_times": {"this_calculation": ["Our DFT code, HSE06 single point with band energies (9 atoms, 12 k-points, bands at 3 k-points, spin-polarised): 44 s on 16 vCPUs (Intel Xeon)."]}}], "notes_on_the_results": {"notes": ["Both edges belong to the minority spin.", "The remaining notes are on the crystal's structure and ground state.", "The crystal's relaxation began in space group P312 with 9 atoms in the primitive cell, and didn't keep that symmetry.", "The magnetic order is undecided, since the lowest states are too close to rank with confidence."]}, "run_times": {"this_property": ["Our DFT code, HSE06 single point with band energies (9 atoms, 36 k-points, bands at 7 k-points, spin-polarised): 2.0 min on 16 vCPUs (Intel Xeon)."]}}